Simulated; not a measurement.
{"formula": "LaAg3(CN)6·3H2O", "space_group": "P6_3/mcm", "property": "phonon spectrum", "method": {"name": "harmonic phonons by finite displacements in r²SCAN+rVV10", "program": "The DFT code for the forces and phonopy 4.13 for the interpolation, with our own scripts for the force constants and sums", "known_error": "In our tests of r²SCAN on insulators without moments, the highest optical frequency at Γ, without any longitudinal shift, was typically 1.3% from the measured one (91 crystals) and the entropy at 298 K 1.2% (62), with nine in ten within about 6 and 4%, but one soft polar mode was 30% too low."}, "notes": ["The force constants are from frozen waves at 4 distinct wavevectors, on a superlattice that is at least 12 Å across.", "The LO–TO splitting is from Born charges and ε∞ found by perturbation theory with r²SCAN.", "The sums over the modes are given whether or not the crystal survives to each temperature, and leave out anharmonicity and thermal expansion.", "An instability between the calculated wavevectors could be missed, as could a weak one to a uniform strain.", "The Debye temperature is that of a Debye spectrum with the same mean frequency, and can lie far from the usual one, which rests on the sound waves.", "The dispersion's lines are in the reciprocal axes of the conventional cell, and run from Γ up to the wave that doubles the primitive cell. A point with * is interpolated, which is least sure for the lowest branches, and can make a real mode imaginary. At ζ = 0 the longitudinal modes have their shift for that direction. Only the lowest and the highest modes are listed, and … stands for the rest.", "The remaining notes are on the crystal's structure and ground state.", "r²SCAN+rVV10 puts Cu's and Ag's filled d levels too high, so such a compound's gap is typically 0.6 to 1.1 eV too narrow, and can close."], "caution": "The crystal's structure or ground state is in some doubt; see the notes after the results.", "values": {"has_imaginary_modes": false, "highest_frequency_cm-1": 3656, "optical_frequencies_at_gamma_cm-1": [28, 28, 36, 36, 40, 40, 40, 42, 53, 53, 53, 53, 69, 69, 73, 73, 73, 74, 80, 84, 95, 95, 106, 106, 111, 112, 112, 114, 123, 125, 125, 125, 129, 129, 137, 137, 141, 141, 143, 149, 150, 150, 155, 162, 165, 171, 171, 181, 188, 188, 200, 230, 230, 238, 241, 241, 249, 275, 275, 277, 277, 285, 291, 291, 292, 292, 292, 298, 298, 302, 302, 307, 307, 319, 320, 342, 343, 343, 344, 344, 347, 347, 347, 347, 347, 363, 366, 374, 374, 376, 376, 381, 381, 389, 389, 397, 397, 399, 399, 419, 422, 424, 424, 424, 424, 428, 441, 534, 536, 550, 564, 568, 568, 569, 569, 585, 586, 1627, 1627, 1630, 1630, 1630, 1630, 2195, 2195, 2195, 2195, 2196, 2206, 2206, 2206, 2206, 2209, 2214, 2214, 3561, 3561, 3562, 3562, 3573, 3574, 3615, 3615, 3616, 3616, 3624, 3656], "frequencies_at_zone_boundary_cm-1": {"A": [18, 18, 18, 18, 39, 39, 40, 40, 40, 40, 53, 53, 53, 53, 67, 67, 69, 69, 69, 69, 74, 74, 82, 82, 101, 101, 101, 101, 117, 117, 119, 119, 119, 119, 133, 133, 133, 133, 140, 140, 145, 145, 145, 145, 156, 156, 170, 170, 180, 180, 180, 180, 190, 190, 236, 236, 236, 236, 246, 246, 277, 277, 277, 277, 288, 288, 292, 292, 294, 294, 294, 294, 305, 305, 305, 305, 320, 320, 344, 344, 344, 344, 344, 344, 347, 347, 347, 347, 364, 364, 376, 376, 376, 376, 385, 385, 385, 385, 398, 398, 398, 398, 420, 420, 424, 424, 424, 424, 440, 440, 536, 536, 564, 564, 568, 568, 568, 568, 585, 585, 1627, 1627, 1630, 1630, 1630, 1630, 2195, 2195, 2195, 2195, 2206, 2206, 2206, 2206, 2209, 2209, 2214, 2214, 3561, 3561, 3561, 3561, 3573, 3573, 3615, 3615, 3615, 3615, 3655, 3655], "M": [32, 32, 38, 41, 42, 43, 44, 45, 45, 47, 53, 55, 56, 58, 61, 63, 66, 66, 67, 68, 73, 82, 87, 90, 96, 105, 108, 109, 110, 111, 111, 112, 121, 122, 128, 133, 135, 139, 144, 148, 152, 153, 156, 156, 157, 159, 160, 165, 170, 173, 175, 182, 193, 198, 232, 232, 232, 238, 241, 247, 278, 279, 280, 283, 284, 284, 284, 284, 286, 286, 293, 293, 305, 308, 328, 330, 330, 332, 333, 334, 334, 335, 342, 344, 347, 349, 349, 351, 353, 355, 370, 373, 393, 394, 395, 396, 399, 399, 402, 410, 424, 424, 424, 425, 431, 439, 453, 454, 489, 493, 497, 498, 545, 546, 551, 551, 558, 559, 571, 572, 1624, 1624, 1629, 1629, 1632, 1633, 2195, 2195, 2195, 2196, 2197, 2197, 2206, 2207, 2208, 2208, 2209, 2209, 3563, 3564, 3564, 3565, 3570, 3571, 3615, 3616, 3618, 3618, 3620, 3622], "L": [32, 32, 41, 41, 42, 42, 44, 44, 45, 45, 48, 48, 54, 54, 56, 56, 66, 66, 79, 79, 82, 82, 94, 94, 98, 98, 102, 102, 112, 112, 113, 113, 120, 120, 130, 130, 135, 135, 144, 144, 156, 156, 156, 156, 158, 158, 161, 161, 171, 171, 181, 181, 193, 193, 233, 233, 235, 235, 244, 244, 278, 278, 282, 282, 284, 284, 285, 285, 285, 285, 293, 293, 307, 307, 329, 329, 332, 332, 334, 334, 334, 334, 343, 343, 348, 348, 350, 350, 354, 354, 372, 372, 395, 395, 396, 396, 400, 400, 402, 402, 424, 424, 425, 425, 436, 436, 453, 453, 490, 490, 497, 497, 546, 546, 551, 551, 559, 559, 571, 571, 1624, 1624, 1629, 1629, 1633, 1633, 2195, 2195, 2195, 2195, 2197, 2197, 2206, 2206, 2208, 2208, 2209, 2209, 3564, 3564, 3565, 3565, 3571, 3571, 3616, 3616, 3619, 3619, 3620, 3620]}, "dispersion_cm-1": {"(ζ, 0, 0)": {"ζ = 0": [0, 0, 0, 28, 28, 36, 36, 40, 40, 41, 42, 53, 53, 53, 53, 69, 69, 73, 73, 73, 74, 80, 84, 95, 95, "…", 3574, 3615, 3615, 3616, 3616, 3624, 3656], "ζ = 1/4*": [23, 29, 32, 36, 36, 37, 42, 43, 45, 50, 50, 53, 54, 57, 59, "…", 3616, 3616, 3617, 3621, 3634], "ζ = 1/2": [32, 32, 38, 41, 42, 43, 44, 45, 45, 47, 53, 55, 56, 58, 61, "…", 3616, 3618, 3618, 3620, 3622]}, "(ζ, ζ, 0)": {"ζ = 0": [0, 0, 0, 28, 28, 36, 36, 40, 40, 41, 42, 53, 53, 53, 53, 69, 69, 73, 73, 73, 74, 80, 84, 95, 95, "…", 3574, 3615, 3615, 3616, 3616, 3624, 3656], "ζ = 1/3*": [31, 35, 38, 38, 39, 39, 41, 45, 46, 47, 48, 48, 48, 61, 61, 61, 61, 75, 75, 77, 77, 87, 87, "…", 3572, 3616, 3617, 3617, 3617, 3620, 3620], "ζ = 1/2": [32, 32, 38, 41, 42, 43, 44, 45, 45, 47, 53, 55, 56, 58, 61, "…", 3616, 3618, 3618, 3620, 3622]}, "(0, 0, ζ)": {"ζ = 0": [0, 0, 0, 28, 28, 36, 36, 40, 40, 40, 42, 53, 53, 53, 53, 69, 69, 73, 73, 73, 74, 80, 84, 95, 95, 106, 106, "…", 3574, 3615, 3615, 3616, 3616, 3656, 3656], "ζ = 1/4*": [10, 10, 24, 24, 30, 38, 38, 40, 41, 41, 45, 53, 53, 53, 53, 69, 69, 71, 71, 73, 74, 80, 84, "…", 3573, 3574, 3615, 3615, 3615, 3615, 3656, 3656], "ζ = 1/2": [18, 18, 18, 18, 39, 39, 40, 40, 40, 40, 53, 53, 53, 53, 67, 67, 69, 69, 69, 69, 74, 74, 82, 82, 101, 101, 101, 101, 117, 117, 119, 119, 119, 119, 133, 133, 133, 133, 140, 140, 145, 145, 145, 145, 156, 156, "…", 2214, 2214, 3561, 3561, 3561, 3561, 3573, 3573, 3615, 3615, 3615, 3615, 3655, 3655]}}, "density_of_states": {"bin_width_cm-1": 200, "percent_of_modes": [36, 29, 15, 0, 0, 0, 0, 0, 4, 0, 4, 4, 0, 0, 0, 0, 0, 4, 4]}, "mean_frequency_cm-1": 731, "mean_frequency_by_element_cm-1": {"Ag": 96, "La": 136, "C": 634, "O": 380, "N": 528, "H": 1623}, "debye_temperature_of_the_mean_frequency_K": 1402, "widest_gap_cm-1": 1347, "branch_groups": [{"branches": 54, "range_cm-1": [0, 205], "kinetic_energy_percent": {"Ag": 30, "N": 29, "O": 14, "C": 14, "La": 10}}, {"branches": 6, "range_cm-1": [230, 253], "kinetic_energy_percent": {"O": 57, "C": 17, "N": 16}}, {"branches": 60, "range_cm-1": [273, 586], "kinetic_energy_percent": {"C": 34, "H": 30, "N": 23}}, {"branches": 6, "range_cm-1": [1624, 1635], "kinetic_energy_percent": {"H": 92}}, {"branches": 12, "range_cm-1": [2195, 2214], "kinetic_energy_percent": {"C": 56, "N": 44}}, {"branches": 6, "range_cm-1": [3561, 3574], "kinetic_energy_percent": {"H": 96}}, {"branches": 6, "range_cm-1": [3615, 3656], "kinetic_energy_percent": {"H": 92}}], "zero_point_energy_meV_per_atom": 135.9, "vibrational_free_energy_meV_per_atom": {"50 K": 135, "100 K": 132, "200 K": 119, "298 K": 99, "600 K": 6, "1000 K": -166}, "vibrational_entropy_J_per_K_mol_atoms": {"50 K": 3.3, "100 K": 8.1, "200 K": 16.4, "298 K": 22.8, "600 K": 35.8, "1000 K": 46.3}, "isochoric_heat_capacity_J_per_K_mol_atoms": {"50 K": 4.9, "100 K": 9.2, "200 K": 14.8, "298 K": 17.2, "600 K": 19.8, "1000 K": 21.5}, "isochoric_specific_heat_at_298_K_J_per_g_K": 0.638, "mean_on_site_force_constant_N_per_m": {"Ag": 131, "La": 215, "C": 687, "O": 581, "N": 641, "H": 272}, "rms_displacement_along_one_axis_at_298_K_Å": {"Ag": 0.166, "La": 0.101, "C": 0.15, "O": 0.211, "N": 0.16, "H": 0.235}, "rms_displacement_along_one_axis_at_0_K_Å": {"Ag": 0.053, "La": 0.036, "C": 0.075, "O": 0.088, "N": 0.079, "H": 0.162}, "rms_displacement_by_axis_at_298_K_Å": {"Ag": {"c": 0.128, "perpendicular to c": 0.183}, "La": {"c": 0.08, "perpendicular to c": 0.11}, "C": {"c": 0.119, "perpendicular to c": 0.163}, "O": {"c": 0.135, "perpendicular to c": 0.241}, "N": {"c": 0.122, "perpendicular to c": 0.176}, "H": {"c": 0.175, "perpendicular to c": 0.26}}}, "structure": {"cell": {"a": 6.389, "c": 19.421}, "sites": [["Ag", "6f", 0.5, 0, 0], ["La", "2a", 0, 0, 0.25], ["C", "12k", 0.3563, 0, 0.0939], ["O", "6g", 0.6112, 0, 0.25], ["N", "12k", 0.279, 0, 0.148], ["H", "12k", 0.4797, 0, 0.7098]], "relaxed_in": "r²SCAN+rVV10", "starting_structure": "a measured one from the Crystallography Open Database"}, "ground_state": {"method": "r²SCAN+rVV10", "program": "dft", "energy_above_hull_meV_per_atom": 321, "magnetic_order": "none"}, "notes_on_the_results": {"notes": ["The optical frequencies at Γ are without the shift of the longitudinal modes, which takes none above the highest.", "The zone's boundary is listed only where a wave doubles the cell. The softest mode there has 57% of its kinetic energy on Ag, 16% on La, 11% on N and 10% on C, and moves the atoms mostly perpendicular to c. Ag moves furthest.", "The remaining notes are on the crystal's structure and ground state.", "Its volume ends 7% smaller than in the measured structure from which it began."]}, "run_times": {"this_property": ["r²SCAN+rVV10 single point, 73 runs: from 17 s (50 atoms, 72 k-points) to 3.4 min (100 atoms, 36 k-points) on 16 vCPUs (AMD EPYC), summing to 1.7 h.", "r²SCAN DFPT permittivity and Born charges with their ground state (50 atoms, 50 k-points, further k-points of its own for the field's response): 56 s on 16 vCPUs (AMD EPYC).", "phonopy, phonon spectrum and thermal properties from given force constants (50 atoms): 10 s on 4 vCPUs (AMD EPYC).", "phonopy, phonon density of states from given force constants (50 atoms): 5 s on 4 vCPUs (AMD EPYC).", "phonopy, phonon dispersion from given force constants (50 atoms): 2 s on 4 vCPUs (AMD EPYC).", "Together these used 27 vCPU-hours."]}}